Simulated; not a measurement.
{"formula": "Ba8BiP4", "space_group": "C2/m", "property": "magnetic moments under pressure", "method": {"name": "r²SCAN+rVV10, from cells of slightly less and more volume with the shape and atoms relaxed, at 0 K", "program": "dft", "known_error": "In our tests of r²SCAN on three strongly magnetic metals, the net moment's fall with pressure was within 12% of the measured one in two of them, but three times too small in YFe₂, and in 29 crystals whose d ln m/d ln V was 1 or more, another meta-GGA found no magnetic order in half, and typically differed by a factor of two in the rest."}, "notes": ["The values leave out spin–orbit coupling."], "caution": "The crystal's structure or ground state is in some doubt; see the notes after the results.", "structure": {"cell": {"a": 16.263, "b": 9.306, "c": 11.328, "beta": 133.13}, "sites": [["Ba", "4i", 0.0037, 0, 0.3171], ["Ba", "4i", 0.4757, 0, 0.2842], ["Ba", "8j", 0.2337, 0.2296, 0.2961], ["Bi", "2a", 0, 0, 0], ["P", "4h", 0, 0.2602, 0.5], ["P", "4i", 0.2753, 0, 0.5478]], "relaxed_in": "r²SCAN+rVV10", "starting_structure": "a calculated one from the Alexandria database"}, "values": {"log_moment_slope_with_log_volume": -1.05, "hydrostatic_bulk_modulus_GPa": 17.0}, "ground_state": {"method": "r²SCAN+rVV10", "program": "dft", "energy_above_hull_meV_per_atom": 113, "magnetic_order": "ferromagnetic", "kind_of_order_is_decided_in_this_method": false}, "notes_on_the_results": {"notes": ["With 2% less and more volume (steps of 0.02 in ln V), and the shape and atoms relaxed, in the same magnetic order, the pressure changes by +0.35 and −0.33 GPa, which is a bulk modulus of 17.0 GPa. Each 1% of volume changes a by 0.23%, b by 0.26% and c by 0.51%, and the angles too.", "The integral of the spin density's size, which is 0.07 μB per atom, changes by +2.01% when squeezed and by −2.18% when stretched, so d ln m/d ln V is −1.05. The net moment changes by +0.017 and −0.019 μB per formula unit.", "The remaining notes are on the crystal's structure and ground state.", "The magnetic order is undecided, since no order with opposed spins was tried. DFT often gives a metal weak moments that the real one lacks, so this one's may not be real."]}, "run_times": {"this_property": ["r²SCAN+rVV10 relaxation in a fixed cell, 9 runs (13 atoms, 162 k-points, spin-polarised): from 26 s (1 step) to 2.5 min (3 steps) on 16 vCPUs, summing to 11 min."]}}